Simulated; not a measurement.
{"formula": "TiNbPd2", "space_group": "Pmmm", "property": "magnetic ground state among collinear orders", "method": {"name": "r²SCAN", "program": "dft", "known_error": "On metals with no moment on V to Ni or in an f shell in our tests, it told rightly whether a magnet has a net moment or is an antiferromagnet in 4 of 7, gave moments to 7 of 18 that have no magnetic order, and made weak magnets' moments several times too large. Its competing phases and elements may have used any of our builds. Put on one zero, their energies agreed within 0.13 meV per atom in nine of ten, but about one magnetic run in fifty ended in another state."}, "notes": ["The moments are spins alone, and a site's is that within a sphere whose radius is about 0.4 of its atom's shortest bond.", "r²SCAN can give a metal moments that are too large, or that the real one lacks, and can choose the wrong order."], "caution": "Some of these results are doubtful; see the notes after them.", "structure": {"cell": {"a": 2.805, "b": 4.009, "c": 5.602}, "sites": [["Ti", "1a", 0, 0, 0], ["Nb", "1c", 0, 0, 0.5], ["Pd", "2t", 0.5, 0.5, 0.2466]], "relaxed_in": "r²SCAN", "starting_structure": "a calculated one from the Alexandria database"}, "values": {"magnetic_order": "antiferromagnetic", "kind_of_order_is_decided_in_this_method": true, "net_moment_μB_per_formula_unit": 0.0, "site_moments_μB": {"Ti": [0.61, -0.61]}, "list_of_orders": [{"order": "the ground state's order (spins opposed in all of the Ti–Ti pairs at 4.02 Å, all at 5.58 Å and none at 5.61 Å)", "energy_meV_per_magnetic_atom": -28}, {"order": "spins opposed in none of the Ti–Ti pairs at 4.02 Å, all at 5.58 Å and none at 5.61 Å", "energy_meV_per_magnetic_atom": -17.3}, {"order": "spins opposed in all of the Ti–Ti pairs at 4.02 Å, none at 5.58 Å and none at 5.61 Å (0.3 μB on Ti)", "energy_meV_per_magnetic_atom": -2.6}, {"order": "parallel spins (0.4 μB on Ti)", "energy_meV_per_magnetic_atom": 0}]}, "ground_state": {"method": "r²SCAN", "program": "dft", "energy_above_hull_meV_per_atom": 80}, "notes_on_the_results": {"notes": ["By their coarse meshes of k-points, the list's energies can be several meV off.", "Spins are parallel out to 2.80 Å, and opposed in all of the Ti–Ti pairs at 4.01 Å and in all at 4.89 Å. The spins form alternating (011) layers, 3.3 Å apart.", "This is the lowest state found from nine collinear starts. The list's distances and energies, per Ti, are from rougher runs with fewer k-points, on the structure relaxed from parallel spins. With the two compared states relaxed and with the full k-points, this state lies 26 meV per Ti below parallel spins. The list leaves out the state without moments, which lies at +5.3."]}}